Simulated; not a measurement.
{"formula": "EuMg2H6", "space_group": "P4/mmm", "property": "magnetic ordering temperature, exchange couplings and magnons", "method": {"name": "r²SCAN+U (U = 5.4 eV on Eu) linear response, with a classical Monte Carlo", "program": "The DFT code and UppASD 6.0.2"}, "notes": ["These values belong to the calculated collinear order, which may well not be the real one, and another order would have others.", "The spins are turned slightly, with all the electrons free to relax, and the energy is mapped on E = −Σ J e·e over pairs of unit vectors, so a positive J favours parallel spins.", "The Curie–Weiss temperature is much rougher than an ordering temperature, and can have the wrong sign where couplings compete.", "A coupling's neighbours are the number of such pairs that an atom of its first site has, on average.", "The remaining notes are on the crystal's structure and ground state.", "r²SCAN can make the volume of a compound of divalent Eu 5% too small.", "r²SCAN can choose the wrong magnetic order in a metal."], "caution": "Some of these results are doubtful; see the notes after them.", "values": {"curie_temperature_K": 24, "mean_field_temperature_K": 50, "curie_weiss_temperature_K": 50, "model_keeps_the_order": true, "magnon_bandwidth_meV": 5.8, "spin_wave_stiffness_meV_Å2": 2.7, "exchange_stiffness_pJ_per_m": 0.07, "mean_spins_with_what_they_induce_μB": {"Eu": 7.0}, "chief_couplings": [{"pair": "Eu–Eu", "distance_Å": 3.73, "neighbours": 4, "J_meV": 2.52}, {"pair": "Eu–Eu", "distance_Å": 5.27, "neighbours": 4, "J_meV": 0.72}]}, "structure": {"cell": {"a": 3.725, "c": 7.962}, "sites": [["Eu", "1a", 0, 0, 0], ["Mg", "2h", 0.5, 0.5, 0.2738], ["H", "1c", 0.5, 0.5, 0], ["H", "1d", 0.5, 0.5, 0.5], ["H", "4i", 0, 0.5, 0.208]], "relaxed_in": "r²SCAN", "starting_structure": "a calculated one from the Materials Project"}, "ground_state": {"method": "r²SCAN", "program": "dft", "energy_above_hull_meV_per_atom": 0, "magnetic_order": "ferromagnetic", "kind_of_order_is_decided_in_this_method": false}, "notes_on_the_results": {"notes": ["Europium's couplings are weak, so they can be sensitive to the PAW data, to the U, and to the orbitals on which that acts, which here are orthogonalised pseudo-atomic ones.", "In this calculation it is an insulator.", "All of one atom's couplings add up to: Eu +13.0 meV. The model fades them out between 7 and 14 Å, and each sum is of the faded ones, though the chief couplings are given whole.", "In the model this order is stable against every small turn, so no spiral, canting or other order lies lower.", "In one direction its order has next to no stiffness, since its layers or chains are hardly coupled or since couplings cancel, and a lone layer or chain of such spins never quite orders. So the Monte Carlo's figure is only an estimate: the temperature at which the order spreads across the finite sample that was simulated, or across one of its layers. Whether and where the real crystal orders would depend on its anisotropy and on quantum fluctuations, which are left out.", "The magnons are from linear spin-wave theory without anisotropy. Their stiffness is the geometric mean of three principal values that run from 0.07 to 16 meV Å².", "The response is on a k-mesh of 216 points, with a smearing of 0.05 eV.", "The remaining notes are on the crystal's structure and ground state.", "The magnetic order is undecided, since the lowest states are too close to rank with confidence.", "The gap depends on the order: in r²SCAN and on the same k-points, another state, with opposed spins and no net moment, has a gap of 0.21 eV.", "r²SCAN puts europium's filled 4f states too high, which often closes a gap, and then makes its magnetic order unreliable. In that functional the crystal's electrons nearly fill whole bands, so the real one may well be a semiconductor."]}, "run_times": {"this_property": ["r²SCAN+U single point (9 atoms, 128 k-points, spin-polarised, light settings): 6 s on 4 vCPUs (AMD EPYC).", "r²SCAN+U single point with exchange couplings (9 atoms, 216 k-points, spin-polarised): 4.3 min on 4 vCPUs (Intel Xeon).", "UppASD, classical Heisenberg Monte Carlo temperature scan with the model's ground state and spin waves (1 spin and 51 couplings per cell, supercells of some thousands of spins): 1.8 min on 2 vCPUs (Intel Xeon).", "Together these used 21 vCPU-minutes."]}}